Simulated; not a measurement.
{"formula": "LiAl3", "space_group": "Pm-3m", "property": "the elastic constants, and the bulk, shear and Young's moduli, in HSE06+D3", "method": {"name": "small strains in HSE06, starting from the crystal as relaxed in HSE06+D3", "program": "dft", "run_in": "HSE06+D3", "as_run": ["The DFT code strained the relaxed crystal in HSE06+D3. Its stresses are corrected for a coarse k-mesh by runs of r²SCAN+rVV10. r²SCAN has next to no gap there, so that correction is rough."], "in_general": "The crystal is relaxed in HSE06, with D3 dispersion if its ground state is in HSE06+D3 or has layers, chains or molecules, and strained slightly along each independent direction, in its magnetic order. Each cell's atoms are relaxed on a coarse k-mesh, and r²SCAN's change of stress on a fine one corrects for that, except in magnetic, correlated or nearly gapless insulators. The moduli are Hill's means at 0 K. The DFT code relaxes the crystal and each strained cell's atoms, and gives the stresses. Our own scripts combine them and fit the constants.", "caveats": ["Those differ slightly, which adds to the error of any difference between the runs, and can by itself fail a check."]}, "caution": "Some of these results are doubtful; see the notes after them.", "values": {"bulk_modulus_in_HSE06+D3_in_GPa": 77, "shear_modulus_in_HSE06+D3_in_GPa": 56, "Young's_modulus_in_HSE06+D3_in_GPa": 134}, "structure": {"cell": {"a": 3.94}, "sites": [["Li", "1a", 0, 0, 0], ["Al", "3c", 0, 0.5, 0.5]], "relaxed_in": "HSE06+D3", "starting_structure": "a calculated one from the Materials Project"}, "notes_on_the_results": {"notes": ["The DFT code strained the relaxed crystal in HSE06+D3. Its stresses are corrected for a coarse k-mesh by runs of r²SCAN+rVV10. r²SCAN has next to no gap there, so that correction is rough.", "Elastic constants in GPa (atoms relaxed under strains of about 2%): C₁₁ = 167, C₁₂ = 32.0, C₄₄ = 48.9.", "A polycrystal, by Hill's mean: bulk modulus 76.9 GPa, shear modulus 55.6 GPa, Young's modulus 134 GPa, Poisson's ratio 0.21.", "With 686 k-points on the coarse mesh in place of 500, the bulk and shear moduli are 76.8 and 58.5 GPa, and single strains' stiffnesses move by up to 8%.", "Held at the hybrid's lattice and not its own, and with its atoms relaxed, r²SCAN+rVV10 gives a bulk modulus of 84.1 GPa and a shear modulus of 56.9 GPa."], "on_the_method": {"caveats": ["With 686 k-points on the coarse mesh in place of 500, the bulk and shear moduli are 76.8 and 58.5 GPa, and single strains' stiffnesses move by up to 8%."]}}, "run_times": {"this_calculation": ["r²SCAN+rVV10 relaxation in a fixed cell for the elastic constants, 3 runs (4 atoms, 19×19×19 k-mesh, 1 step): 2 to 16 s each on 16 vCPUs, summing to 23 s.", "HSE06+D3 relaxation in a fixed cell for the elastic constants, 2 runs (4 atoms, 500 k-points, 1 step): 49 to 59 s each on 16 vCPUs (Intel Xeon).", "r²SCAN+rVV10 single point for the elastic constants, 4 runs (4 atoms): from 4 s (500 k-points) to 4 s (686 k-points) on 4 vCPUs (AMD EPYC), summing to 16 s.", "r²SCAN+rVV10 single point for the elastic constants, 2 runs (4 atoms, 19×19×19 k-mesh): 5 to 7 s each on 16 vCPUs.", "HSE06+D3 single point for the elastic constants, 2 runs (4 atoms, 686 k-points): 64 to 79 s each on 16 vCPUs (Intel Xeon).", "Together these used 77 vCPU-minutes."]}}